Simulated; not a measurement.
{"material": "amorphous SiO₂/largely crystalline HfO₂ with an oxide layer of Y, at 3.6×10¹⁴ cations/cm²", "family": "thinner and thicker dipole layers between amorphous silica and largely crystalline hafnia", "design": {"dopant": "Y", "codopant": null, "share": 50, "cations": 4}, "added_cations_1e14_per_cm2": {"Y": 3.63}, "method": "Learned potentials made this structure. NEP89 quenched the two films, and PET-MAD relaxed them, and then, with every mass set to 25 u, melted the middle of the stack at 5000 K, held it at 3200 K for 4.5 ps, cooled it to 1400 K in 9 ps and then to 100 K, and relaxed it. r²SCAN at 500 eV (PAW, Γ point, dipole correction) then relaxed it for up to 12 steps, towards 0.12 eV/Å. Atoms tagged 0 stayed where the potentials put them, and those tagged 2 moved as one body. The undoped stacks' and crystalline oxides' values were calculated beforehand in the DFT code, with the same PAW files. A threshold shift is the vacuum step of a blank, which is the same stack with a layer of HfO₂, less this stack's. The blank's layer has as many cations as this one. What HSE06 adds to the blank is taken from a blank with eight. No cell was tested for whether bonds still join the silica to the hafnia.", "check_against_measurements": "At this dose the method failed its check. With La, Al and Y, mean shifts from the blank were 0.165 V off, where predicting no shift gives 0.166, though the three came out in the measured order. From the stack with no layer, which wasn't the check's zero, they were 0.05 V off. The measured values were interpolated or scaled from other doses, and the other elements and quantities are unchecked at this one. Measured with Y alone, in other stacks: −0.14 V for 0.1 nm of its oxide, and −0.22 V for 0.7 nm (Zheng et al., IEEE Transactions on Electron Devices, 2022).", "limits": "There is no silicon channel, gate metal or fixed charge, and the layer was put at the interface by hand. The potentials have no explicit long-range electrostatics. PET-MAD's energies favour large dipoles more than r²SCAN's do, so it probably exaggerates differences between layers. The slab's free faces can set its gap. The melt's height is fixed by an assumed volume for each oxide, which the added thickness mostly repeats.", "note": "This is one small glass. Its step scatters from glass to glass by 0.6 to 1.2 V, depending on the layer, so only the mean of many is a prediction. A state's shares are as the DFT code divides it among the atoms, and another division would give other shares.", "zero_of_the_shifts": "The blank only adds HfO₂ to HfO₂, which should shift nothing, yet its vacuum step lies 0.21 ± 0.05 V from that of the stack with no layer, for an unknown cause. So the zero of these shifts is unsure by about that much, and those from the blank were mostly more negative than the measured ones. This layer's mean shift is negative from the blank and positive from the stack with no layer, so the calculation doesn't show which way it moves a threshold.", "threshold_shift_of_all_cells_V": {"mean": -0.165, "standard_error": 0.071, "cells": 128, "mean_from_the_stack_with_no_layer": 0.048}, "r2SCAN": {"vacuum_step_hafnia_less_silica_eV": -0.804, "slab_gap_eV": 4.057, "highest_filled_state_shares": {"O": 0.94, "Si": 0.0, "Hf": 0.06, "Y": 0.0}, "lowest_empty_state_shares": {"O": 0.47, "Si": 0.01, "Hf": 0.48, "Y": 0.04}, "threshold_shift_V": -1.671, "largest_force_left_eV_per_angstrom": 0.079, "dopants": {"Y": {"effective_coordination_number": 5.14, "oxygen_bond_angstrom": 2.261, "share_of_its_oxygens_on_Si": 0.41, "share_of_its_oxygens_on_Hf": 0.71}}, "Si_O_Si_bridges": 43, "oxygens_on_one_Si": 10, "O_O_bonds": 0}, "structure_from_the_learned_potentials": {"cell_angstrom": [10.5, 10.5, 28.0], "elements": "O O O O O O Si Si Si O O O Si O Si Si Si Si O O O O O Si O O O Si O O Si O O O Si O O O Si O O Si O O O O O Si Si O Si O O O O O Si O O Si O Si O Si Si Si O O Si O O O O Hf Hf O Hf Hf O O Hf O O O Hf O O O O O O O Hf O Hf O O O O O Hf Hf O O O Hf Hf Hf O Hf O Hf O O O Hf O Hf O O O O O Hf O O O O O Hf O O Hf O Hf O O O Hf O O Hf Hf O O Y O O Y O Y Y O O", "tags": "1100110000001101000110000111010110110110110000010000101110000101010101111222211212222121212221212122212221121111211212122121111222121111111122121111111111", "positions_angstrom": [[1.181, 5.978, 11.944], [3.373, 5.04, 10.679], [2.245, 6.961, 6.02], [9.739, 0.756, 5.233], [9.655, 1.688, 9.804], [7.823, 10.392, 9.485], [4.377, 3.445, 6.801], [8.325, 4.834, 6.581], [2.793, 5.748, 6.948], [3.972, 4.904, 6.169], [1.731, 2.239, 8.871], [9.006, 8.667, 5.561], [4.557, 0.48, 11.514], [9.019, 0.967, 14.331], [6.05, 4.673, 8.809], [8.542, 0.825, 10.597], [5.438, 9.182, 6.637], [8.047, 7.608, 6.358], [8.058, 1.578, 7.004], [1.121, 1.275, 11.325], [3.385, 7.38, 10.823], [2.16, 9.079, 7.77], [0.265, 2.458, 6.81], [9.608, 6.411, 8.592], [4.755, 3.789, 8.361], [6.775, 3.73, 9.883], [3.854, 5.12, 15.606], [8.759, 10.068, 13.422], [3.973, 8.956, 5.962], [9.502, 4.834, 12.638], [6.451, 1.424, 6.882], [7.595, 1.942, 11.469], [7.318, 9.472, 13.771], [10.213, 9.863, 7.44], [10.391, 5.145, 11.324], [0.464, 3.783, 10.651], [1.187, 9.284, 5.363], [5.555, 6.063, 9.488], [10.429, 1.614, 15.124], [9.506, 5.06, 7.694], [9.596, 5.995, 10.168], [2.808, 6.138, 11.8], [5.422, 9.258, 8.28], [1.712, 4.614, 7.42], [3.032, 2.526, 6.687], [6.487, 8.022, 6.231], [5.645, 2.652, 6.169], [3.952, 6.28, 9.726], [9.346, 2.083, 6.144], [3.34, 6.514, 8.26], [2.411, 8.58, 6.234], [6.914, 4.845, 7.428], [4.653, 0.001, 13.03], [8.411, 7.38, 7.967], [0.801, 9.541, 9.911], [9.043, 10.438, 11.863], [0.66, 2.263, 10.138], [0.404, 7.352, 8.364], [8.251, 6.157, 5.644], [1.647, 2.975, 7.442], [6.047, 0.08, 6.078], [1.664, 10.225, 11.146], [5.942, 1.275, 8.414], [6.282, 3.002, 11.24], [10.173, 9.781, 5.819], [6.204, 10.354, 9.197], [8.738, 3.546, 5.66], [5.7, 10.19, 10.696], [0.667, 8.96, 8.384], [4.948, 2.085, 11.317], [3.207, 0.048, 10.757], [1.162, 0.782, 14.559], [10.391, 4.513, 16.91], [2.039, 4.399, 21.235], [9.036, 4.393, 21.241], [0.287, 0.258, 20.943], [0.292, 6.982, 22.336], [7.441, 8.46, 18.579], [3.296, 9.085, 15.083], [7.29, 5.508, 20.956], [3.704, 8.891, 18.52], [7.29, 0.259, 20.95], [5.542, 5.839, 22.767], [0.272, 2.979, 20.752], [3.788, 1.73, 22.336], [8.726, 5.885, 15.315], [2.037, 0.59, 22.753], [3.473, 6.102, 13.255], [5.536, 3.027, 22.72], [3.777, 7.153, 17.379], [2.047, 8.282, 22.699], [3.806, 8.232, 20.747], [0.284, 1.731, 22.335], [1.591, 9.382, 12.509], [3.797, 6.984, 22.335], [7.741, 2.954, 17.089], [9.043, 8.28, 22.713], [6.574, 3.222, 14.788], [2.043, 5.843, 22.759], [2.031, 3.029, 22.702], [5.543, 9.644, 21.231], [0.276, 10.457, 18.197], [9.039, 0.584, 22.76], [3.792, 0.259, 20.941], [5.547, 8.281, 22.711], [7.738, 2.259, 18.952], [3.63, 1.991, 18.764], [5.542, 4.394, 21.243], [10.257, 3.094, 14.497], [5.89, 2.276, 16.443], [5.327, 7.426, 14.687], [3.356, 7.035, 15.232], [5.534, 0.584, 22.758], [4.124, 3.075, 17.144], [10.492, 1.643, 16.73], [7.286, 1.73, 22.343], [8.402, 6.838, 17.923], [9.038, 9.644, 21.234], [9.802, 8.957, 13.958], [9.045, 5.837, 22.765], [3.796, 2.98, 20.754], [9.508, 1.468, 18.951], [3.794, 5.506, 20.951], [5.429, 9.513, 14.547], [2.128, 4.041, 19.019], [5.469, 4.449, 19.171], [7.222, 8.955, 16.699], [9.03, 3.028, 22.718], [7.284, 2.977, 20.758], [2.041, 9.648, 21.227], [9.048, 9.505, 19.026], [0.289, 5.505, 20.95], [4.528, 5.117, 17.608], [1.66, 1.515, 18.65], [0.382, 3.165, 18.461], [8.955, 4.078, 19.073], [5.596, 9.158, 19.143], [3.769, 0.206, 17.868], [1.336, 9.326, 14.491], [5.657, 0.548, 15.695], [0.286, 8.23, 20.75], [7.295, 6.984, 22.342], [8.374, 4.996, 17.182], [7.296, 8.229, 20.752], [5.896, 1.647, 18.49], [5.657, 5.199, 14.333], [6.26, 5.215, 16.664], [1.844, 9.376, 19.092], [8.917, 8.087, 15.838], [6.427, 4.086, 12.416], [0.193, 5.229, 14.721], [8.263, 3.07, 13.434], [0.194, 9.356, 16.5], [1.335, 7.155, 14.962]]}, "structure_after_r2SCAN": {"cell_angstrom": [10.5, 10.5, 28.0], "elements": "O O O O O O Si Si Si O O O Si O Si Si Si Si O O O O O Si O O O Si O O Si O O O Si O O O Si O O Si O O O O O Si Si O Si O O O O O Si O O Si O Si O Si Si Si O O Si O O O O Hf Hf O Hf Hf O O Hf O O O Hf O O O O O O O Hf O Hf O O O O O Hf Hf O O O Hf Hf Hf O Hf O Hf O O O Hf O Hf O O O O O Hf O O O O O Hf O O Hf O Hf O O O Hf O O Hf Hf O O Y O O Y O Y Y O O", "tags": "1100110000001101000110000111010110110110110000010000101110000101010101111222211212222121212221212122212221121111211212122121111222121111111122121111111111", "positions_angstrom": [[1.143, 6.006, 11.856], [3.349, 5.044, 10.642], [2.245, 6.961, 6.02], [9.739, 0.756, 5.233], [9.641, 1.701, 9.772], [7.812, 10.372, 9.496], [4.377, 3.445, 6.801], [8.325, 4.834, 6.581], [2.793, 5.748, 6.948], [3.972, 4.904, 6.169], [1.731, 2.239, 8.871], [9.006, 8.667, 5.561], [4.49, 0.549, 11.425], [8.976, 0.918, 14.321], [6.05, 4.673, 8.809], [8.553, 0.82, 10.587], [5.438, 9.182, 6.637], [8.047, 7.608, 6.358], [8.058, 1.578, 7.004], [1.103, 1.302, 11.313], [3.403, 7.39, 10.807], [2.16, 9.079, 7.77], [0.265, 2.458, 6.81], [9.608, 6.411, 8.592], [4.755, 3.789, 8.361], [6.812, 3.723, 9.842], [3.829, 5.073, 15.499], [8.709, 10.045, 13.369], [3.973, 8.956, 5.962], [9.508, 4.776, 12.579], [6.451, 1.424, 6.882], [7.579, 1.922, 11.44], [7.192, 9.577, 13.442], [10.213, 9.863, 7.44], [10.365, 5.141, 11.273], [0.462, 3.811, 10.567], [1.187, 9.284, 5.363], [5.562, 6.059, 9.494], [10.428, 1.547, 15.019], [9.506, 5.06, 7.694], [9.541, 6.007, 10.157], [2.769, 6.148, 11.746], [5.422, 9.258, 8.28], [1.712, 4.614, 7.42], [3.032, 2.526, 6.687], [6.487, 8.022, 6.231], [5.645, 2.652, 6.169], [3.961, 6.284, 9.719], [9.346, 2.083, 6.144], [3.34, 6.514, 8.26], [2.411, 8.58, 6.234], [6.914, 4.845, 7.428], [4.48, 0.108, 12.954], [8.411, 7.38, 7.967], [0.756, 9.579, 9.877], [9.123, 10.466, 11.838], [0.642, 2.275, 10.114], [0.404, 7.352, 8.364], [8.251, 6.157, 5.644], [1.647, 2.975, 7.442], [6.047, 0.08, 6.078], [1.644, 10.257, 11.084], [5.942, 1.275, 8.414], [6.294, 3.004, 11.195], [10.173, 9.781, 5.819], [6.198, 10.355, 9.201], [8.738, 3.546, 5.66], [5.655, 10.214, 10.686], [0.667, 8.96, 8.384], [4.928, 2.137, 11.22], [3.163, 0.106, 10.628], [1.147, 0.738, 14.395], [10.44, 4.448, 16.768], [2.118, 4.3, 21.053], [9.115, 4.293, 21.059], [0.366, 0.158, 20.762], [0.371, 6.883, 22.154], [7.539, 8.378, 18.391], [3.265, 9.035, 14.943], [7.369, 5.409, 20.774], [3.78, 8.821, 18.358], [7.369, 0.16, 20.768], [5.62, 5.739, 22.586], [0.35, 2.88, 20.57], [3.867, 1.63, 22.154], [8.765, 5.724, 15.18], [2.116, 0.49, 22.571], [3.392, 6.082, 13.208], [5.615, 2.928, 22.539], [3.786, 7.072, 17.26], [2.126, 8.183, 22.518], [3.885, 8.132, 20.566], [0.362, 1.631, 22.153], [1.59, 9.338, 12.391], [3.876, 6.885, 22.154], [7.752, 2.844, 16.903], [9.122, 8.18, 22.531], [6.495, 3.135, 14.68], [2.122, 5.743, 22.577], [2.11, 2.93, 22.52], [5.621, 9.545, 21.05], [0.373, 10.407, 18.102], [9.118, 0.485, 22.579], [3.87, 0.16, 20.76], [5.626, 8.181, 22.529], [7.786, 2.154, 18.773], [3.699, 1.91, 18.61], [5.621, 4.294, 21.062], [10.265, 3.016, 14.376], [5.899, 2.104, 16.292], [5.29, 7.41, 14.567], [3.329, 7.002, 15.156], [5.612, 0.485, 22.577], [4.171, 2.965, 16.958], [10.586, 1.605, 16.618], [7.365, 1.631, 22.161], [8.467, 6.705, 17.811], [9.117, 9.544, 21.052], [9.725, 8.919, 13.93], [9.124, 5.738, 22.583], [3.875, 2.881, 20.573], [9.554, 1.382, 18.8], [3.873, 5.407, 20.769], [5.377, 9.473, 14.301], [2.235, 3.985, 18.8], [5.537, 4.308, 18.981], [7.583, 8.91, 16.529], [9.108, 2.928, 22.537], [7.363, 2.878, 20.576], [2.119, 9.549, 21.046], [9.16, 9.388, 18.872], [0.367, 5.406, 20.768], [4.505, 5.008, 17.481], [1.726, 1.457, 18.55], [0.449, 3.103, 18.295], [8.999, 3.973, 18.889], [5.685, 9.06, 18.933], [3.812, 0.134, 17.696], [1.333, 9.296, 14.367], [5.73, 0.345, 15.587], [0.365, 8.13, 20.568], [7.373, 6.885, 22.161], [8.367, 4.884, 17.029], [7.375, 8.129, 20.571], [5.93, 1.543, 18.349], [5.663, 5.178, 14.274], [6.259, 5.192, 16.532], [1.934, 9.307, 18.943], [9.266, 7.89, 15.864], [6.443, 4.095, 12.358], [0.262, 5.107, 14.616], [8.245, 3.053, 13.411], [0.385, 9.343, 16.393], [1.267, 7.117, 14.93]]}, "run_times": ["melt and quench of 2 cells with the learned potential PET-MAD, 64 runs (154 atoms): 2,004 to 4,438 s each on 4 vCPUs (AMD EPYC, Intel Xeon).", "r²SCAN relaxation, 128 runs (154 atoms): 98 to 738 s each on 16 vCPUs (AMD EPYC, Intel Xeon).", "HSE06 single point, 4 runs (154 atoms): 364 to 607 s each on 16 vCPUs (AMD EPYC)."]}